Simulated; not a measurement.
{"formula": "Y3Ru4Al12", "space_group": "P6_3/mmc", "property": "surface energy and work function", "of": {"face": "(1 0 -1 1)", "terminations": ["Al (out of 4 Al), with 2 Al at 0.37 Å, Al at 0.46 Å, YAl at 0.71 Å, 2 Al at 0.98 Å, 4 Ru at 1.49 Å, 2 Al at 2.00 Å, YAl at 2.28 Å, Al at 2.53 Å, 2 Al at 2.62 Å, 4 Al at 3.01 Å and Al at 3.52 Å beneath it as cut", "3 Al (out of 4 Al), with Al at 0.50 Å beneath it as cut"]}, "method": {"name": "r²SCAN on a slab", "program": "dft", "known_error": "In our r²SCAN tests on four faces of Fe and Ni, work functions were 0.25 to 1.0 eV too low, and Fe's mean surface energy matched measurement; other magnets' are untested."}, "notes": ["The slab was started in the crystal's magnetic order, and no other was tried at the face.", "The surface stress is rough: in our test on one face of a metal, it went from 0.8 to 1.9 N/m with the mesh and the thickness.", "The cut shares one plane's atoms unevenly between the two sides, and a face that ends in a whole plane can have very different values.", "The cut breaks 21.5 Al–Al (2.72 to 3.30 Å), 15.9 Y–Al (2.94 to 3.19 Å), 11.2 Ru–Al (2.38 to 2.67 Å), 5.6 Y–Ru (3.35 Å) and 1.9 Y–Y (3.69 Å) bonds per nm², for the two new faces together.", "The slab's two sides differ, so its energy and stress are their means, and any pair of numbers is in the order of the terminations.", "The slab is bare and stoichiometric. A learned potential (PET-OMat) chose its cut and starting positions, from which r²SCAN relaxed it, with its middle held. A reconstruction may have been missed, and no other thickness was tried."], "caution": "The crystal's structure or ground state is in some doubt; see the notes after the results.", "structure": {"cell": {"a": 8.773, "c": 9.513}, "sites": [["Y", "6h", 0.1933, 0.3866, 0.25], ["Ru", "2a", 0, 0, 0], ["Ru", "6g", 0.5, 0, 0], ["Al", "2b", 0, 0, 0.25], ["Al", "4f", "1/3", "2/3", 0.0082], ["Al", "6h", 0.5611, 0.1222, 0.25], ["Al", "12k", 0.1624, 0.3248, 0.5766]], "relaxed_in": "r²SCAN", "starting_structure": "a calculated one from the Materials Cloud three-dimensional crystals database, as copied in the data set Massive Atomic Diversity", "slab": {"atoms": 76, "thickness_A": 11.9, "surface_cell": {"a": 8.77, "b": 12.94, "gamma": 70.2}}}, "values": {"mean_surface_energy_J_per_m2": 1.83, "work_function_eV": [4.2, 4.12], "mean_tensile_surface_stress_averaged_over_directions_N_per_m": 1.3, "outer_atoms_move_out_from_slab_middle_A": [{"Al": -0.21}, {"Al": {"least": -0.23, "greatest": 0.04}}]}, "ground_state": {"method": "r²SCAN", "program": "dft", "energy_above_hull_meV_per_atom": 0, "magnetic_order": "ferromagnetic", "kind_of_order_is_decided_in_this_method": false}, "notes_on_the_results": {"notes": ["Another cut of this face gives 1.87 J/m², as the mean of its two sides.", "The remaining notes are on the crystal's structure and ground state.", "The magnetic order is undecided, since a rougher run with opposed spins, which are slight within the atomic spheres, ended near or below parallel spins and wasn't followed up. DFT often gives a metal weak moments that the real one lacks, so this one's may not be real."]}, "run_times": {"this_property": ["The learned potential PET-OMat, first guess at the structure, which DFT may not use (38 atoms): 10 s on 4 vCPUs (AMD EPYC).", "The learned potential PET-OMat, screening and relaxations of candidate slabs, 4 runs: from 31 s (at most 96 atoms, 1 face) to 3.0 min (at most 200 atoms, 9 faces) on 16 vCPUs, summing to 6.3 min.", "r²SCAN relaxation in a fixed cell, 5 runs (76 atoms, spin-polarised, cell with vacuum): from 3.2 min (20 k-points, 5 steps) to 9.8 min (15 k-points, 8 steps) on 16 vCPUs (AMD EPYC), summing to 29 min.", "r²SCAN single point, 8 runs (spin-polarised): from 47 s (38 atoms, 7×7×7 k-mesh) to 8.5 min (76 atoms, 42 k-points, cell with vacuum) on 16 vCPUs (AMD EPYC), summing to 41 min.", "Together these used 21 vCPU-hours.", "These runs were for 5 cuts of its faces together."]}}